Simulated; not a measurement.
{"formula": "BiScO4", "space_group": "Cmmm", "property": "lattice thermal conductivity", "of": {"temperature_K": 600}, "method": {"name": "the phonons' Boltzmann equation with three-phonon, four-phonon and isotope scattering, and wave-like tunnelling between branches, on forces from r²SCAN", "program": "The DFT code, phono3py 4.13 and FourPhonon 1.3, with our own scripts for the force constants", "known_error": "In our test of r²SCAN near 300 K on 44 crystals that are bonded in three dimensions, it lay typically 13% above single crystals' measured values and 50% above polycrystals', and one in ten was off by a factor of 2."}, "notes": ["The crystal is taken as perfectly ordered, and any mixing of its elements on one kind of site, as in a solid solution, would usually lower the conductivity, and greatly if their masses differ widely.", "The conductivity is a mean over directions, for the perfect lattice as it is at 0 K, whether or not that survives to this temperature.", "The force constants were fitted to the forces in 156 randomly displaced supercells, with Born charges found by perturbation theory with r²SCAN.", "The strongest bonds set the cubic forces' share, which says little of a loosely held atom.", "The carriers' medians are weighted by the heat that each mode carries, and that of the free path needn't be the product of the other two. These medians follow whichever modes still carry the heat, so more scattering can raise them.", "The carriers' speed along a direction is only its part that way, and the figures that name no direction are of the mean.", "Branches are counted from the lowest at each wavevector.", "The phonons' mesh has 2,142 wavevectors, and a listed mode's share of the heat is that of all its equivalent wavevectors together. The modes nearest Γ also stand for the longer waves that the mesh misses, so their shares, and those of the lowest frequencies, depend on the mesh.", "Tunnelling between branches is in the conductivity, and is left out of the shares of the heat and of the medians.", "The grains' walls are taken to scatter every phonon. The values by axis within one grain have the bulk crystal's tunnelling.", "An element's sites are numbered in the order in which the structure lists them.", "Wavevectors q are in the reciprocal axes of the conventional cell.", "The vibrations are calculated without spin–orbit coupling, which can shift them with such heavy atoms."], "structure": {"cell": {"a": 6.735, "b": 6.992, "c": 3.282}, "sites": [["Bi", "2a", 0, 0, 0], ["Sc", "2c", 0.5, 0, 0.5], ["O", "4g", 0.3059, 0, 0], ["O", "4j", 0, 0.1952, 0.5]], "relaxed_in": "r²SCAN", "starting_structure": "a calculated one from the Alexandria database"}, "values": {"conductivity_W_per_m_K": 10, "conductivity_by_axis_W_per_m_K": {"a": 9.3, "b": 7.0, "c": 14}, "isotopically_pure_conductivity_W_per_m_K": 10, "conductivity_in_100_nm_grains_W_per_m_K": 7.2, "conductivity_by_axis_within_one_100_nm_grain_W_per_m_K": {"a": 5.9, "b": 5.0, "c": 11}, "frequency_below_which_heat_is_carried_in_100_nm_grains_cm-1": {"50%": 103, "90%": 287}, "percent_of_heat_by_the_lowest_three_branches_in_100_nm_grains": 68, "lattice_thermal_diffusivity_mm2_per_s": 3.4, "isochoric_heat_capacity_MJ_per_m3_K": 3.0, "heat_carriers": {"median_free_path_nm": 22, "median_speed_km_per_s": 3.3, "median_lifetime_ps": 6.9, "percent_of_heat_capacity_that_carries_half_the_heat": 1.9}, "heat_carriers_along_the_best_direction": {"median_speed_km_per_s": 3.0, "median_lifetime_ps": 4.6, "percent_of_heat_capacity_that_carries_half_the_heat": 1.8}, "heat_carriers_along_the_worst_direction": {"median_speed_km_per_s": 2.3, "median_lifetime_ps": 7.2, "percent_of_heat_capacity_that_carries_half_the_heat": 0.8}, "frequency_below_which_heat_is_carried_cm-1": {"50%": 82, "90%": 256}, "percent_of_heat_by_frequency_cm-1": {"0 to 50": 29, "50 to 100": 33, "100 to 150": 13, "150 to 200": 9, "200 to 250": 5, "250 to 300": 4, "300 to 350": 2, "over 350": 4}, "percent_of_heat_by_branch": {"1": 29, "2": 24, "3": 24, "4": 4, "5": 5, "6": 2, "7 to 18": 12}, "modes_that_carry_the_most_heat": [{"branch": 3, "at": "q = (0, 0, 1/17)", "equivalent_wavevectors": 2, "frequency_cm-1": 42, "speed_km_per_s": 6.9, "lifetime_ps": 54, "percent_of_heat": 2.4}, {"branch": 1, "at": "q = (1/9, 0, 0)", "equivalent_wavevectors": 2, "frequency_cm-1": 12, "speed_km_per_s": 2.2, "lifetime_ps": 590, "percent_of_heat": 2.2}, {"branch": 1, "at": "q = (0, 0, 1/17)", "equivalent_wavevectors": 2, "frequency_cm-1": 18, "speed_km_per_s": 3.0, "lifetime_ps": 190, "percent_of_heat": 1.6}, {"branch": 1, "at": "q = (1/9, 0, 1/17)", "equivalent_wavevectors": 4, "frequency_cm-1": 22, "speed_km_per_s": 2.8, "lifetime_ps": 130, "percent_of_heat": 1.5}, {"branch": 3, "at": "q = (1/9, 1/7, 1/17)", "equivalent_wavevectors": 8, "frequency_cm-1": 63, "speed_km_per_s": 5.8, "lifetime_ps": 15, "percent_of_heat": 1.4}, {"branch": 2, "at": "q = (1/9, 0, 0)", "equivalent_wavevectors": 2, "frequency_cm-1": 20, "speed_km_per_s": 3.6, "lifetime_ps": 140, "percent_of_heat": 1.4}, {"branch": 2, "at": "q = (0, 1/7, 0)", "equivalent_wavevectors": 2, "frequency_cm-1": 22, "speed_km_per_s": 3.1, "lifetime_ps": 130, "percent_of_heat": 1.4}, {"branch": 1, "at": "q = (1/9, 1/7, 0)", "equivalent_wavevectors": 4, "frequency_cm-1": 29, "speed_km_per_s": 3.2, "lifetime_ps": 72, "percent_of_heat": 1.3}], "heat_capacity_weighted_anharmonic_linewidth_percent_of_frequency": 3.1, "cubic_forces_at_classical_thermal_displacements_percent_of_harmonic": 21, "four_phonon_percent_of_heat_carrying_phonons_scattering": 8, "tunnelling_percent_of_conductivity": 4}, "ground_state": {"method": "r²SCAN", "program": "dft", "energy_above_hull_meV_per_atom": 22, "magnetic_order": "none"}, "notes_on_the_results": {"notes": ["The conductivity would be 8% higher without four-phonon scattering, and unchanged in the relaxation-time approximation.", "Our own correction for the longest sound waves, which phono3py's mesh samples poorly, gives 9% of the conductivity.", "Tunnelling isn't calculated again for the mean values without four-phonon scattering, with one isotope of each element and in grains, but is held at 0.39 W/(m K).", "By the fitted force constants, the lowest optical mode at Γ is 102 cm⁻¹, with 100% of its kinetic energy on O (51% on O2 and 49% on O1); and the lowest mode of the waves that double the cell, at q = (1, 0, 1/2), is 60 cm⁻¹, moving the atoms mostly along b, with 85% of its kinetic energy on Bi and 15% on O.", "A separate calculation of its harmonic spectrum, by frozen waves, found no imaginary mode at its own wavevectors.", "The remaining notes are on the crystal's structure and ground state.", "At its size, the gap in r²SCAN is typically 20 to 40% too narrow, by our tests, and can be under half the real one."]}, "run_times": {"this_property": ["Drawing of randomly displaced supercells: 1 s on 4 vCPUs (AMD EPYC).", "r²SCAN single point, 158 runs: from 9 s (18 atoms, 3×3×3 k-mesh) to 29 s (30 atoms, 20 k-points) on 4 vCPUs (AMD EPYC), summing to 44 min.", "r²SCAN single point, 2 runs (30 atoms, 36 k-points): 10 s each on 16 vCPUs (AMD EPYC).", "r²SCAN DFPT permittivity and Born charges with their ground state (6 atoms, 512 k-points, further k-points of its own for the field's response): 32 s on 16 vCPUs (AMD EPYC).", "phono3py and FourPhonon, phonon Boltzmann transport with three-phonon scattering and randomly sampled four-phonon processes, after a fit of force constants to given forces (6 atoms, 2,142 three-phonon q-points): 5.3 min on 16 vCPUs (AMD EPYC).", "Together these used 4.6 vCPU-hours."]}}